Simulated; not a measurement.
{"formula": "MgPd3B", "space_group": "P4/mbm", "property": "optical response and colour of a metal", "method": {"name": "r²SCAN", "program": "dft", "known_error": "In our tests on 21 metals, its reflectance near 633 nm missed the measured one by 4 percentage points in the median, but by 19 to 28 in copper, TiN and AuAl₂, and in an earlier test by 38 in VN."}, "notes": ["The spectrum is that of independent particles, without local fields or spin–orbit coupling. The free electrons' damping isn't calculated, but taken as 0.1 eV. The transitions between bands are smeared by 0.1 eV, and their lifetimes, which would smooth peaks and dips, are left out.", "A reflectance is a flat surface's at normal incidence, and the colour is that of its mirror reflection in daylight. They and ε are means over polarisations. The film is free-standing and has that mean ε, and the sunlight is AM1.5G. The sphere is far smaller than the wavelength, and a value for a range is a mean over photon energy.", "The lowest plasmon is taken as the first energy at which ε₁ rises through zero with an ε₂ under 2, or under 5 if that zero is sharp. The strongest peak of energy loss can lie far higher. Over 8 eV ε₁ often grazes zero, so the plasmon can be many eV wide, and another zero could have counted. Its energy hasn't been tested against measurement."], "values": {"unscreened_plasma_energy_of_free_electrons_eV": 4.13, "polarisation_of_plasmon_and_onset": "none, as they are those of the mean ε", "lowest_plasmon_eV": 14.63, "interband_onset_eV": null, "reflectance_percent": {"450 nm": 51, "550 nm": 56, "633 nm": 60, "650 nm": 61}, "permittivity_at_633_nm": {"ε1": -6.0, "ε2": 21}, "interband_ε2": {"0.5 eV": 41, "0.75 eV": 19, "1 eV": 18, "1.25 eV": 23, "1.5 eV": 25, "2 eV": 19, "3 eV": 11, "5 eV": 5.7}, "plasmonic_quality_−ε1/ε2_at_633_nm": 0.29, "colour_CIELAB": {"L*": 80, "a*": 1, "b*": 5, "C*": 5}, "sunlight_absorbed_by_an_opaque_piece_percent": 43, "daylight_through_a_10_nm_film_percent": 25, "width_of_hyperbolic_range_eV": 0.0, "absorption_of_a_small_sphere_in_water_um2_per_um3": {"400 to 700 nm": 19, "700 to 1350 nm": 5.3}, "mean_interband_ε2_from_800_to_2500_nm": 23}, "structure": {"cell": {"a": 5.724, "c": 4.319}, "sites": [["Mg", "2c", 0, 0.5, 0.5], ["Pd", "2b", 0, 0, 0.5], ["Pd", "4g", 0.195, 0.695, 0], ["B", "2a", 0, 0, 0]], "relaxed_in": "r²SCAN", "starting_structure": "a calculated one from the Alexandria database"}, "ground_state": {"method": "r²SCAN", "program": "dft", "energy_above_hull_meV_per_atom": 76, "magnetic_order": "none"}, "notes_on_the_results": {"notes": ["The mean ε₁ first rises through zero at 0.97 eV, but with an ε₂ of 19 that is too damped to count as a plasmon. The lowest zero that is sharp, or has little loss, is the plasmon at 14.63 eV.", "Up to 8 eV, the mean ε₂ of the transitions between bands has a local peak of 28 at 1.8 eV. It is already over 1 at 0.3 eV, the lowest energy that is looked at, so no onset is given. A clear window, in which it stays under 1 just above the plasmon, is looked for only where the plasmon lies under 5 eV.", "At 633 nm, depending on the polarisation, it reflects 62% across c and 57% along c, a contrast of 5 points.", "The absorption of a small sphere of it in water has no strong, clear peak between 0.5 and 5 eV, but rises to 76 μm² per μm³ by 5 eV. The sphere's plasmon needs ε₁ near −3.5 and a small ε₂.", "From 0.91 eV to 1.80 eV, ε₁ is negative for one polarisation and positive for another, and that is the widest of several such stretches. But to count as hyperbolic it has to be larger in size than ε₂ in both, and no such range is 0.05 eV wide. Within that stretch it comes nearest at 1.01 eV, where ε is 7.1 + 18i across c and −8.1 + 22i along c."]}, "run_times": {"this_property": ["r²SCAN single point with independent-particle optics (10 atoms, 432 k-points, 145 bands, k·p interpolation between the k-points): 3.0 min on 4 vCPUs (Intel Xeon)."]}}